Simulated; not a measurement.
{"material": "amorphous SiO₂/largely crystalline HfO₂ with an oxide layer of 75% La and 25% Ac", "family": "dipole layers between amorphous silica and largely crystalline hafnia", "design": {"dopant": "Ac", "codopant": "La", "share": 75}, "added_cations_1e14_per_cm2": {"Ac": 1.81, "La": 5.44}, "method": "Learned potentials made this structure. NEP89 quenched the two films, and PET-MAD relaxed them, and then, with every mass set to 25 u, melted the middle of the stack at 5000 K, held it at 3200 K for 4.5 ps, cooled it to 1400 K in 9 ps and then to 100 K, and relaxed it. r²SCAN at 500 eV (PAW, Γ point, dipole correction) then relaxed it for up to 12 steps, towards 0.12 eV/Å. Atoms tagged 0 stayed where the potentials put them, and those tagged 2 moved as one body. The undoped stacks' and crystalline oxides' values were calculated beforehand in the DFT code, with the same PAW files. A threshold shift is the vacuum step of a blank, which is the same stack with a layer of HfO₂, less this stack's.", "check_against_measurements": "This method missed its check: for six elements, differences between mean shifts were 0.32 V off, where 0.25 was allowed and predicting no change gives 0.44. That supports a large change's direction, and not its size. The other quantities are unchecked. No measured shift was compared for Ac.", "limits": "There is no silicon channel, gate metal or fixed charge, and the layer was put at the interface by hand. The potentials have no explicit long-range electrostatics. PET-MAD's energies favour large dipoles more than r²SCAN's do, so it probably exaggerates differences between layers. The slab's free faces can set its gap. The melt's height is fixed by an assumed volume for each oxide, which the added thickness mostly repeats.", "note": "This is one small glass. Its step scatters from glass to glass by 0.6 to 1.2 V, depending on the layer, so only the mean of many is a prediction. A state's shares are as the DFT code divides it among the atoms, and another division would give other shares.", "zero_of_the_shifts": "The blank only adds HfO₂ to HfO₂, which should shift nothing, yet its vacuum step lies 0.26 ± 0.05 V from that of the stack with no layer, for an unknown cause. So the zero of these shifts is unsure by about that much, and those from the blank were mostly more negative than the measured ones.", "threshold_shift_of_all_cells_V": {"mean": -0.598, "standard_error": 0.068, "cells": 128, "mean_from_the_stack_with_no_layer": -0.333}, "r2SCAN": {"vacuum_step_hafnia_less_silica_eV": -0.528, "slab_gap_eV": 4.173, "highest_filled_state_shares": {"O": 0.95, "Si": 0.0, "Hf": 0.05, "La": 0.0, "Ac": 0.0}, "lowest_empty_state_shares": {"O": 0.52, "Si": 0.08, "Hf": 0.03, "La": 0.36, "Ac": 0.01}, "threshold_shift_V": -1.09, "largest_force_left_eV_per_angstrom": 0.034, "dopants": {"Ac": {"effective_coordination_number": 5.65, "oxygen_bond_angstrom": 2.52, "share_of_its_oxygens_on_Si": 0.25, "share_of_its_oxygens_on_Hf": 0.75}, "La": {"effective_coordination_number": 4.92, "oxygen_bond_angstrom": 2.406, "share_of_its_oxygens_on_Si": 0.43, "share_of_its_oxygens_on_Hf": 0.57}}, "Si_O_Si_bridges": 43, "oxygens_on_one_Si": 10, "O_O_bonds": 0}, "structure_from_the_learned_potentials": {"cell_angstrom": [10.5, 10.5, 30.0], "elements": "O O O O Si O Si O O O O O Si O O Si Si Si O Si Si O O O Si O Si O O Si O O O Si O O O O O Si Si O O Si O O O O O Si Si O O O O O O Si Si O Si O O O Si Si O O Si O O Si O O Hf Hf O O O O O O O O O Hf Hf O Hf O Hf Hf Hf Hf O O Hf O Hf O O O O O O O O Hf Hf O Hf Hf Hf O O O Hf O O O O O O Hf O Hf O O O O O O Hf Hf O O O Hf O O O O Hf Hf O O La O La O O Ac La Ac O La O O O O O La La O", "tags": "10110000110111101011100100001110110111110001000101110100000011100101001011211212112221121211122221221211121222221122222121121111121221211112221211111111111111111111", "positions_angstrom": [[3.67, 7.855, 10.762], [8.443, 6.073, 8.037], [6.735, 1.209, 12.034], [3.81, 7.935, 13.424], [9.724, 2.888, 8.518], [2.887, 0.908, 8.222], [4.263, 3.494, 7.19], [10.034, 6.24, 6.027], [0.634, 9.024, 10.426], [0.542, 1.289, 12.174], [4.219, 4.968, 6.524], [9.535, 6.486, 10.594], [3.593, 1.757, 9.416], [6.283, 3.806, 12.096], [2.742, 4.339, 13.063], [7.697, 0.242, 6.048], [0.562, 6.29, 14.567], [8.454, 5.959, 6.404], [8.835, 2.757, 12.405], [3.071, 3.052, 14.108], [7.224, 2.61, 12.749], [3.634, 6.554, 8.385], [2.22, 6.694, 6.221], [0.579, 3.81, 11.598], [1.938, 1.7, 7.136], [7.77, 4.581, 5.813], [6.352, 8.117, 6.307], [4.83, 7.526, 6.163], [5.004, 5.549, 10.504], [5.884, 0.278, 11.014], [7.569, 4.857, 10.091], [3.028, 2.708, 6.434], [8.893, 8.793, 9.193], [8.934, 5.524, 9.472], [8.655, 2.882, 7.331], [9.577, 2.064, 9.968], [3.108, 1.767, 13.107], [1.967, 2.641, 15.223], [2.529, 1.745, 10.625], [10.129, 2.484, 11.458], [7.491, 9.409, 8.691], [9.236, 10.458, 5.604], [0.541, 7.594, 8.122], [2.169, 1.013, 12.024], [6.641, 9.567, 5.575], [3.904, 3.24, 8.783], [10.012, 4.357, 9.153], [6.834, 9.865, 10.096], [6.643, 8.289, 7.89], [3.681, 6.391, 10.019], [6.463, 5.202, 11.196], [2.485, 9.916, 12.163], [7.672, 0.173, 7.682], [1.021, 6.194, 12.875], [0.144, 10.117, 7.889], [0.609, 8.67, 5.72], [5.844, 3.1, 7.019], [0.024, 8.908, 8.97], [0.727, 7.261, 6.521], [7.322, 1.73, 5.496], [1.65, 4.95, 11.986], [10.178, 4.98, 14.806], [2.418, 5.561, 10.69], [1.306, 0.767, 5.964], [0.179, 10.134, 6.259], [3.73, 8.83, 12.079], [0.671, 2.4, 7.937], [6.698, 6.326, 12.318], [3.73, 6.478, 6.788], [7.495, 7.1, 5.761], [4.959, 1.125, 9.999], [7.357, 3.101, 6.402], [3.664, 0.712, 18.446], [7.023, 9.51, 19.815], [7.319, 7.152, 24.076], [5.692, 0.387, 18.786], [8.531, 3.509, 19.219], [8.467, 1.902, 24.504], [5.325, 6.533, 15.85], [8.793, 3.653, 22.691], [9.813, 1.759, 20.918], [2.145, 8.515, 20.252], [3.217, 5.398, 24.502], [0.819, 3.649, 22.498], [0.78, 8.901, 24.457], [1.732, 5.611, 17.727], [2.599, 1.148, 16.728], [8.468, 8.9, 24.504], [6.94, 3.527, 20.485], [6.068, 3.654, 22.492], [8.914, 5.533, 18.837], [6.717, 7.406, 17.149], [3.641, 7.159, 19.864], [7.319, 3.652, 24.078], [3.223, 8.905, 24.501], [6.027, 8.903, 24.446], [4.659, 8.904, 22.971], [4.377, 5.439, 20.875], [9.911, 8.902, 22.982], [3.222, 1.902, 24.5], [9.914, 5.665, 20.728], [3.538, 3.652, 22.683], [8.074, 7.468, 18.742], [9.531, 0.499, 18.736], [9.795, 8.915, 20.844], [3.543, 7.152, 22.691], [1.72, 2.63, 19.852], [4.658, 1.904, 22.971], [7.322, 0.15, 24.078], [0.778, 1.903, 24.459], [9.91, 1.903, 22.983], [2.072, 3.65, 24.081], [8.591, 0.154, 20.423], [1.7, 9.924, 16.552], [8.791, 7.155, 22.686], [6.022, 5.403, 24.448], [2.072, 7.152, 24.082], [6.069, 7.15, 22.49], [0.821, 7.155, 22.497], [7.73, 8.585, 15.939], [3.542, 0.155, 22.684], [2.054, 5.74, 19.845], [0.027, 4.357, 17.917], [2.077, 0.151, 24.083], [3.216, 4.188, 17.979], [6.666, 7.536, 20.357], [0.713, 1.846, 17.325], [4.164, 1.98, 20.865], [0.118, 6.936, 18.365], [0.774, 5.406, 24.45], [7.333, 5.539, 20.35], [8.465, 5.405, 24.501], [4.656, 5.401, 22.973], [10.375, 2.503, 19.049], [6.026, 1.905, 24.445], [4.798, 8.595, 20.826], [5.659, 9.35, 17.413], [3.459, 3.767, 20.024], [7.014, 1.495, 20.15], [8.795, 0.152, 22.692], [0.821, 0.151, 22.502], [6.07, 0.151, 22.491], [0.519, 7.294, 20.349], [9.906, 5.405, 22.977], [10.405, 7.773, 14.476], [7.487, 5.409, 17.26], [2.377, 0.41, 20.52], [4.05, 0.403, 15.592], [9.962, 2.826, 15.56], [4.397, 3.637, 14.821], [5.428, 3.618, 19.252], [9.844, 9.343, 16.811], [4.925, 5.804, 13.727], [3.512, 8.491, 15.958], [5.475, 7.012, 18.869], [9.959, 8.025, 12.032], [7.111, 2.544, 14.341], [1.798, 6.291, 15.671], [6.288, 1.592, 17.352], [8.97, 0.721, 15.657], [3.001, 7.212, 17.925], [6.654, 0.352, 15.434], [5.615, 3.974, 16.991], [5.051, 9.78, 11.976]]}, "structure_after_r2SCAN": {"cell_angstrom": [10.5, 10.5, 30.0], "elements": "O O O O Si O Si O O O O O Si O O Si Si Si O Si Si O O O Si O Si O O Si O O O Si O O O O O Si Si O O Si O O O O O Si Si O O O O O O Si Si O Si O O O Si Si O O Si O O Si O O Hf Hf O O O O O O O O O Hf Hf O Hf O Hf Hf Hf Hf O O Hf O Hf O O O O O O O O Hf Hf O Hf Hf Hf O O O Hf O O O O O O Hf O Hf O O O O O O Hf Hf O O O Hf O O O O Hf Hf O O La O La O O Ac La Ac O La O O O O O La La O", "tags": "10110000110111101011100100001110110111110001000101110100000011100101001011211212112221121211122221221211121222221122222121121111121221211112221211111111111111111111", "positions_angstrom": [[3.595, 7.961, 10.58], [8.443, 6.073, 8.037], [6.612, 1.205, 12.069], [3.599, 7.883, 13.205], [9.724, 2.888, 8.518], [2.887, 0.908, 8.222], [4.263, 3.494, 7.19], [10.034, 6.24, 6.027], [0.525, 9.02, 10.458], [0.455, 1.324, 12.124], [4.219, 4.968, 6.524], [9.416, 6.448, 10.563], [3.542, 1.779, 9.417], [6.182, 3.81, 11.938], [2.572, 4.48, 12.912], [7.697, 0.242, 6.048], [0.099, 6.267, 14.288], [8.454, 5.959, 6.404], [8.719, 2.728, 12.352], [2.836, 3.168, 13.923], [7.091, 2.664, 12.676], [3.634, 6.554, 8.385], [2.22, 6.694, 6.221], [0.441, 3.847, 11.528], [1.938, 1.7, 7.136], [7.77, 4.581, 5.813], [6.352, 8.117, 6.307], [4.83, 7.526, 6.163], [4.884, 5.59, 10.522], [5.823, 0.259, 11.015], [7.466, 4.797, 9.952], [3.028, 2.708, 6.434], [8.88, 8.776, 9.162], [8.876, 5.475, 9.455], [8.655, 2.882, 7.331], [9.5, 2.054, 9.932], [3.04, 1.901, 12.924], [1.632, 2.748, 14.906], [2.377, 1.831, 10.513], [10.036, 2.504, 11.416], [7.491, 9.409, 8.691], [9.236, 10.458, 5.604], [0.541, 7.594, 8.122], [2.078, 1.089, 11.92], [6.641, 9.567, 5.575], [3.904, 3.24, 8.783], [10.012, 4.357, 9.153], [6.834, 9.901, 10.092], [6.643, 8.289, 7.89], [3.585, 6.439, 9.994], [6.4, 5.212, 11.078], [2.468, 10.021, 12.007], [7.672, 0.173, 7.682], [0.734, 6.266, 12.696], [0.144, 10.117, 7.889], [0.609, 8.67, 5.72], [5.844, 3.1, 7.019], [0.024, 8.908, 8.97], [0.727, 7.261, 6.521], [7.322, 1.73, 5.496], [1.453, 5.064, 11.86], [9.667, 4.99, 14.419], [2.268, 5.663, 10.587], [1.306, 0.767, 5.964], [0.179, 10.134, 6.259], [3.623, 8.865, 11.936], [0.671, 2.4, 7.937], [6.727, 6.352, 12.15], [3.73, 6.478, 6.788], [7.495, 7.1, 5.761], [4.863, 1.099, 10.035], [7.357, 3.101, 6.402], [3.083, 0.686, 18.089], [6.454, 9.543, 19.48], [6.683, 7.203, 23.673], [5.11, 0.415, 18.497], [7.935, 3.544, 18.756], [7.831, 1.954, 24.101], [4.83, 6.586, 15.603], [8.157, 3.705, 22.288], [9.175, 1.855, 20.515], [1.537, 8.565, 19.861], [2.581, 5.45, 24.099], [0.183, 3.701, 22.096], [0.144, 8.953, 24.054], [1.198, 5.616, 17.411], [2.094, 1.178, 16.357], [7.832, 8.952, 24.102], [6.467, 3.553, 20.165], [5.432, 3.706, 22.089], [8.367, 5.576, 18.44], [6.202, 7.513, 16.838], [3.065, 7.214, 19.514], [6.683, 3.704, 23.675], [2.587, 8.957, 24.098], [5.39, 8.955, 24.043], [4.023, 8.956, 22.568], [3.78, 5.497, 20.5], [9.274, 8.954, 22.579], [2.586, 1.954, 24.097], [9.32, 5.701, 20.35], [2.902, 3.704, 22.28], [7.542, 7.536, 18.407], [8.984, 0.538, 18.349], [9.196, 8.954, 20.458], [2.907, 7.204, 22.288], [1.129, 2.669, 19.473], [4.022, 1.956, 22.568], [6.686, 0.202, 23.675], [0.142, 1.955, 24.056], [9.274, 1.955, 22.58], [1.436, 3.702, 23.678], [8.032, 0.194, 20.024], [1.175, 9.982, 16.064], [8.155, 7.207, 22.283], [5.386, 5.454, 24.045], [1.436, 7.204, 23.679], [5.433, 7.202, 22.087], [0.185, 7.206, 22.094], [7.16, 8.649, 15.544], [2.906, 0.206, 22.281], [1.46, 5.8, 19.514], [-0.507, 4.387, 17.561], [1.441, 0.203, 23.68], [2.694, 4.214, 17.674], [6.107, 7.563, 20.004], [0.188, 1.864, 16.932], [3.55, 1.968, 20.483], [-0.45, 6.96, 17.979], [0.138, 5.458, 24.047], [6.776, 5.57, 19.961], [7.828, 5.456, 24.098], [4.02, 5.453, 22.57], [9.813, 2.544, 18.631], [5.39, 1.956, 24.042], [4.194, 8.684, 20.432], [5.138, 9.395, 17.088], [2.886, 3.786, 19.691], [6.445, 1.527, 19.817], [8.159, 0.204, 22.289], [0.185, 0.203, 22.099], [5.434, 0.203, 22.088], [-0.068, 7.329, 19.96], [9.27, 5.457, 22.574], [9.923, 7.753, 14.227], [7.006, 5.519, 16.867], [1.764, 0.428, 20.12], [3.581, 0.452, 15.267], [9.464, 2.786, 15.114], [4.164, 3.699, 14.655], [4.887, 3.628, 19.026], [9.364, 9.346, 16.446], [4.828, 5.827, 13.538], [3.005, 8.501, 15.64], [4.926, 7.052, 18.532], [9.482, 8.111, 11.929], [6.94, 2.742, 14.254], [1.289, 6.26, 15.408], [5.742, 1.617, 17.077], [8.491, 0.668, 15.193], [2.444, 7.236, 17.599], [6.143, 0.376, 15.159], [5.2, 4.029, 16.805], [5.03, 9.711, 11.954]]}, "run_times": ["melt and quench of 2 cells with the learned potential PET-MAD, 64 runs (164 atoms): 1,995 to 6,386 s each on 4 vCPUs (AMD EPYC, Intel Xeon).", "r²SCAN relaxation, 128 runs (164 atoms): 280 to 3,078 s each on 16 vCPUs (AMD EPYC, Intel Xeon).", "HSE06 single point, 4 runs (164 atoms): 790 to 1,304 s each on 16 vCPUs (AMD EPYC, Intel Xeon)."]}